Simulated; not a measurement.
{"formula": "Cr2TiSe4", "space_group": "C2/m", "property": "magnetic ground state among collinear orders", "method": {"name": "r²SCAN", "program": "dft", "known_error": "On metals of V to Ni other than oxides and halides in our tests, it told rightly whether a magnet has a net moment or is an antiferromagnet in 82 of 96, made strong magnets' net moments 14% too large on average, and gave moments to 13 of 22 that have no magnetic order. Its competing phases and elements may have used one too. Put on one zero, their energies agreed within 0.13 meV per atom in nine of ten, but about one magnetic run in fifty ended in another state."}, "notes": ["The moments are spins alone, and a site's is that within a sphere whose radius is about 0.4 of its atom's shortest bond.", "A label such as Se1 counts that element's sites, in the structure's order.", "The polarisation is averaged over about 0.1 eV.", "r²SCAN can give a metal moments that are too large, or that the real one lacks, and can choose the wrong order."], "caution": "Some of these results are doubtful; see the notes after them.", "structure": {"cell": {"a": 13.605, "b": 3.649, "c": 6.488, "beta": 117.96}, "sites": [["Cr", "4i", 0.2619, 0, 0.2783], ["Ti", "2a", 0, 0, 0], ["Se", "4i", 0.1266, 0, 0.4485], ["Se", "4i", 0.3658, 0, 0.0276]], "relaxed_in": "r²SCAN", "starting_structure": "a calculated one from the Materials Project"}, "values": {"magnetic_order": "ferromagnetic", "kind_of_order_is_decided_in_this_method": true, "net_moment_μB_per_formula_unit": 8.0, "magnetisation_T": 0.66, "site_moments_μB": {"Cr": 3.16, "Ti": 1.14, "Se1": -0.14, "Se2": -0.09}, "spin_polarisation_at_fermi_level_percent": 100, "whole_band_gap_of_the_insulating_spin_eV": 1.26, "list_of_orders": [{"order": "parallel spins", "energy_meV_per_magnetic_atom": 0}, {"order": "spins opposed in none of the Cr–Ti pairs at 3.15 Å, none of the Cr–Cr pairs at 3.55 Å, all at 3.92 Å, none of the Cr–Ti pairs at 4.64 Å and none at 4.82 Å", "energy_meV_per_magnetic_atom": 28}, {"order": "spins opposed in none of the Cr–Ti pairs at 3.15 Å, 1/4 of the Cr–Cr pairs at 3.55 Å, 1/4 at 3.92 Å, 1/4 of the Cr–Ti pairs at 4.64 Å and half at 4.82 Å", "energy_meV_per_magnetic_atom": 35}, {"order": "spins opposed in all of the Cr–Ti pairs at 3.15 Å, all of the Cr–Cr pairs at 3.55 Å, all at 3.92 Å, none of the Cr–Ti pairs at 4.64 Å and all at 4.82 Å (0.9 μB on Ti)", "energy_meV_per_magnetic_atom": 91}]}, "ground_state": {"method": "r²SCAN", "program": "dft", "energy_above_hull_meV_per_atom": 0}, "notes_on_the_results": {"notes": ["By their coarse meshes of k-points, the list's energies can be several meV off.", "This is the lowest state found from 16 collinear starts. The list's distances and energies, per Cr or Ti atom, are from rougher runs with fewer k-points, on the structure relaxed from parallel spins. With the two compared states relaxed and with the full k-points, the best other state of short period lies 26 meV per Cr or Ti atom higher. An order that turns over less often, as with two layers up and two down, lies closer to parallel spins, at +24 meV per Cr or Ti atom with the full k-points, but isn't counted as the best other state. The list leaves out further states, from +57 up.", "It is a half-metal, with its gap in the minority spin.", "The ground state's bands, in r²SCAN, touch or overlap only slightly, and that functional can close a real gap."]}}